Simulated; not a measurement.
{"formula": "C13H17ClN4O4", "space_group": "P2_1", "property": "effective masses", "method": {"name": "r²SCAN+rVV10 without spin–orbit coupling or phonons, as the bare bands' conductivity masses, averaged over each edge's carriers at 300 K", "program": "The DFT code and BoltzTraP2 26.3.1"}, "notes": ["A carrier's mass is the harmonic mean over directions.", "The distance to the next band is the least at one k-point, among the states within 0.1 eV of the edge.", "Values are capped at 50 mₑ. A heavier mass is only rough, and the interpolation's noise can make it far too light.", "Coordinates of k are in the reciprocal axes of the conventional cell.", "The remaining notes are on the crystal's structure and ground state.", "In a crystal of molecules, the gap in r²SCAN+rVV10 was typically 35 to 45% narrower than by G₀W₀ in our tests."], "structure": {"cell": {"a": 4.765, "b": 16.078, "c": 8.946, "beta": 96.73}, "sites": [["C", "2a", 0.0229, 0, 0.0678], ["C", "2a", 0.0447, 0.6943, 0.62], ["C", "2a", 0.1148, 0.5793, 0.289], ["C", "2a", 0.1265, 0.4862, 0.3209], ["C", "2a", 0.151, 0.1418, 0.0175], ["C", "2a", 0.2427, 0.5833, 0.1417], ["C", "2a", 0.2299, 0.9892, 0.1852], ["C", "2a", 0.2684, 0.9106, 0.276], ["C", "2a", 0.2853, 0.6511, 0.7073], ["C", "2a", 0.4139, 0.4639, 0.2718], ["C", "2a", 0.411, 0.0582, 0.2184], ["C", "2a", 0.4498, 0.3745, 0.2288], ["C", "2a", 0.4361, 0.8454, 0.2011], ["H", "2a", -0.037, 0.7428, 0.6884], ["H", "2a", 0.0356, 0.9543, 0.7545], ["H", "2a", 0.1235, 0.451, 0.9718], ["H", "2a", 0.1224, 0.1502, 0.4186], ["H", "2a", 0.0952, 0.1068, 0.7181], ["H", "2a", 0.0647, 0.8847, 0.2967], ["H", "2a", 0.1123, 0.7241, 0.5204], ["H", "2a", 0.195, 0.5009, 0.5395], ["H", "2a", 0.2544, 0.6123, 0.3747], ["H", "2a", 0.2564, 0.2972, 0.0795], ["H", "2a", 0.3436, 0.6427, 0.1226], ["H", "2a", 0.3798, 0.9255, 0.3863], ["H", "2a", 0.3699, 0.3702, 0.8344], ["H", "2a", 0.3125, 0.8153, 0.1059], ["H", "2a", 0.3495, 0.8657, 0.8179], ["H", "2a", 0.4593, 0.3376, 0.3328], ["H", "2a", 0.4183, 0.9805, 0.6383], ["O", "2a", 0.0898, 0.4623, 0.4679], ["O", "2a", 0.117, 0.2078, 0.9503], ["O", "2a", 0.2178, 0.3507, 0.1237], ["O", "2a", 0.4377, 0.5181, 0.1429], ["N", "2a", 0.016, 0.5728, 0.0109], ["N", "2a", 0.367, 0.1286, 0.1325], ["N", "2a", 0.3687, 0.5719, 0.6783], ["N", "2a", 0.4394, 0.688, 0.8213], ["Cl", "2a", 0.4554, 0.2643, 0.6646]], "relaxed_in": "r²SCAN+rVV10", "starting_structure": "a measured one from the Crystallography Open Database"}, "values": {"electron_mass_mₑ": 9.6, "electron_masses_by_direction_mₑ": {"at 11° from the normal to the bc plane": 4.6, "at 11° from c": 11, "along b": "over 50"}, "electron_density_of_states_mass_mₑ": 9.1, "effective_density_of_conduction_states_at_300_K_per_cm3": 6.9e+20, "conduction_bottom_at": "Γ", "distance_to_the_next_conduction_band_eV": 0.0, "hole_mass_mₑ": 8.3, "hole_masses_by_direction_mₑ": {"normal to the bc plane": 3.3, "along c": 20, "along b": "over 50"}, "hole_density_of_states_mass_mₑ": 8.6, "effective_density_of_valence_states_at_300_K_per_cm3": 6.3e+20, "valence_top_at": "zone-boundary point k = (0.5, 0, −0.5)", "distance_to_the_next_valence_band_eV": 0.0}, "ground_state": {"method": "r²SCAN+rVV10", "program": "dft", "energy_above_hull_meV_per_atom": 243, "magnetic_order": "none"}, "notes_on_the_results": {"notes": ["Electrons, whose edge lies at Γ: 4.64 mₑ at 11° from the normal to the bc plane, 11.4 at 11° from c and 93 along b, with a harmonic mean of 9.56. Their density-of-states mass, with all bands and valleys, is 9.13 mₑ. Two bands meet at the edge, to within 5 meV.", "Holes, whose edge lies at the zone-boundary point k = (0.5, 0, −0.5): 3.27 mₑ normal to the bc plane, 19.5 along c and 270 along b, with a harmonic mean of 8.31. Their density-of-states mass, with all bands and valleys, is 8.59 mₑ. At the edge's own wavevector, the next band lies 0.01 eV lower. Among the states within 0.1 eV of the edge, that vertical distance falls to zero.", "The remaining notes are on the crystal's structure and ground state.", "Its volume ends 7% smaller than in the measured structure from which it began. The calculation leaves out thermal and zero-point expansion."], "on_the_method": {"known_error": "We have no test on crystals of molecules or on bands as narrow as its electrons' and holes', whose masses depend strongly on the functional, and whose real carriers often hop as small polarons."}}, "run_times": {"this_property": ["r²SCAN+rVV10 single point with band energies, 5 runs (78 atoms, 16 k-points): from 25 s (bands at 1 k-point) to 4.3 min (bands at 320 k-points) on 16 vCPUs (Intel Xeon), summing to 12 min.", "BoltzTraP2, band interpolation and Boltzmann transport (78 atoms, 7 bands, 156 irreducible k-points): 3 s on 4 vCPUs (AMD EPYC).", "Together these used 3.2 vCPU-hours."]}}